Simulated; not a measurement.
{"property": "energy of a planar fault", "host": "Hf", "host_structure": "hcp", "fault": "I2 stacking fault on (0 0 0 1)", "condition": "+2% of biaxial strain", "series": ["The I2 stacking fault on (0 0 0 1) in hcp Hf, by biaxial strain"], "definition": "The energy is the excess over the perfect crystal, for each unit of the fault's area. The strain lies in the fault's plane, and the crystal is free along the normal.", "method": "r²SCAN, with plane waves and PAW, in a periodic cell of 10 atoms with no vacuum, and one fault in its 25 Å. The stacking defines the structure, so none was searched for. The atoms and the cell relaxed along the normal, keeping the threefold symmetry. The plane waves faded out smoothly about a cutoff of 330 eV, with Gaussian smearing of 0.2 eV, and energies are taken to zero width. It was relaxed on 19×19×3 (generalised) k-points, and its energy is on 34×34×5 (generalised). The DFT code's search for lower electronic states ran on each final structure, and included magnetic ones. PBEsol, RPBE and LDA repeated it as single points on r²SCAN's structures, at 300, 300 and 300 eV. The structures were scaled by 0.989 for PBEsol, 1.012 for RPBE and 0.977 for LDA, which brings the pure host to that functional's own volume. There is no spin–orbit coupling, and no vibration or temperature. Neighbours are listed out to 3.81 Å, or to 1.22 times the nearest one's distance if that is more.", "known_errors": "Against measured intrinsic faults in eight fcc metals, three of them from compilations, the median error was 7% (11 mJ/m²) in r²SCAN, 9% in PBEsol and 21% in RPBE. Other stackings weren't checked, nor any hcp metal but Co. Cells half as long again moved 14 faults' energies by 1.2 mJ/m² (0.5%) on average, and at most by 9 (2.5%). A metal's expansion is an estimate, corrected by the finer mesh's stress and a guessed stiffness, and can differ by 0.05 Å from its relaxed structure's. The effect of strain or of carriers hasn't been checked against measurements.", "fault_energy_mJ_per_m2": {"r2SCAN": 372, "PBEsol": 346, "RPBE": 315, "LDA": 358}, "agreement": "The methods agree on the sign. They span 57, or 16% of their mean size.", "at_the_fault_r2SCAN": {"energy_for_each_cell_of_the_plane_meV": 214.1, "area_of_that_cell_ang2": 9.22, "on_the_coarser_mesh_mJ_per_m2": 372, "expansion_along_the_normal_ang": 0.12, "layers_by_cubic_or_hexagonal_stacking": "hhhhcchhhh", "nearest_inequivalent_atoms": [{"element": "Hf", "height_ang": -3.79, "stacking": "hexagonal", "neighbours_ang": "3 Hf at 3.132, 3 Hf at 3.142, 6 Hf at 3.262"}, {"element": "Hf", "height_ang": -1.27, "stacking": "cubic", "neighbours_ang": "3 Hf at 3.142, 3 Hf at 3.166, 6 Hf at 3.262"}]}, "perfect_crystal_r2SCAN": {"space_group": "P6_3/mmc (194)", "unstrained_cell_to_which_the_indices_refer": {"a_ang": 3.198, "b_ang": 3.198, "c_ang": 5.047, "alpha": 90.0, "beta": 90.0, "gamma": 120.0}, "bulk_modulus_at_fixed_shape_and_sites_GPa": 110, "stress_xx_yy_zz_GPa_tension_positive": [4.2, 4.2, 0.0], "atoms": [{"element": "Hf", "neighbours_ang": "6 Hf at 3.124, 6 Hf at 3.262"}]}, "structure_r2SCAN": {"space_group": "R-3m (166)", "cell_ang": [[3.262, 0.0, 0.0], [1.631, 2.825, 0.0], [-1.631, -0.942, 25.033]], "atoms_ang": ["Hf 0.000 0.000 -0.060", "Hf 3.262 1.884 2.436", "Hf 0.000 0.000 4.923", "Hf 3.262 1.884 7.425", "Hf 0.000 0.000 9.940", "Hf 1.631 0.942 12.485", "Hf 3.262 1.884 15.000", "Hf 1.631 0.942 17.502", "Hf 3.262 1.884 19.989", "Hf 1.631 0.942 22.484"]}, "run_times": ["r²SCAN relaxation of the perfect crystal, in the DFT code (2 atoms): 20 s on 8 vCPUs (AMD EPYC).", "r²SCAN relaxation of a fault, with single points of it and of the perfect crystal, in the DFT code (10 atoms): 378 s on 16 vCPUs (AMD EPYC 9755).", "PBEsol search for the perfect crystal's volume, in the DFT code (2 atoms): 12 s on 8 vCPUs (Intel Xeon).", "PBEsol single points on r²SCAN's structures, in the DFT code (10 atoms): 123 s on 16 vCPUs (AMD EPYC 9755).", "RPBE search for the perfect crystal's volume, in the DFT code (2 atoms): 15 s on 8 vCPUs (Intel Xeon).", "RPBE single points on r²SCAN's structures, in the DFT code (10 atoms): 143 s on 16 vCPUs (Intel Xeon 6975P-C).", "LDA search for the perfect crystal's volume, in the DFT code (2 atoms): 11 s on 8 vCPUs (Intel Xeon).", "LDA single points on r²SCAN's structures, in the DFT code (10 atoms): 118 s on 16 vCPUs (Intel Xeon 6975P-C)."]}